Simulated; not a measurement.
{"formula": "Ta3NbMo8", "space_group": "Immm", "property": "electric field gradients and quadrupole couplings", "method": {"name": "r²SCAN", "program": "dft", "known_error": "In our tests on 74 crystals, 83 quadrupole couplings of various elements lay typically 10% from the measured ones, and within 25% four times in five, though small ones can be far off."}, "notes": ["Spin–orbit coupling is left out, which can move the gradients at and beside Ta. In our tests it moved some heavy elements' by next to nothing, and Bi's in Bi₂Se₃ by over half."], "caution": "Some of these results are doubtful; see the notes after them.", "values": {"sites": null}, "structure": {"cell": {"a": 4.516, "b": 9.013, "c": 9.626}, "sites": [["Ta", "2a", 0, 0, 0], ["Ta", "4h", 0, 0.2508, 0.5], ["Nb", "2d", 0.5, 0, 0.5], ["Mo", "4i", 0, 0, 0.3294], ["Mo", "4j", 0.5, 0, 0.1706], ["Mo", "8l", 0, 0.2501, 0.1708]], "relaxed_in": "r²SCAN", "starting_structure": "a guess, made by putting other elements into another crystal's structure, and relaxing or resizing it with learned potentials"}, "ground_state": {"method": "r²SCAN", "program": "dft", "energy_above_hull_meV_per_atom": 1, "magnetic_order": "none"}, "notes_on_the_results": {"notes": ["The gradients are for atoms at rest. Vzz is the tensor's principal value of largest size, in 10²¹ V/m², and η its asymmetry. C_Q is the size of eQVzz/h, for ⁹³Nb, which has spin 9/2 and Q = −320 mb (Stone, IAEA, INDC(NDS)-0833, 2021). A site's number counts its element's sites in the structure's order. None is given as a value, since a gradient at Nb didn't settle.", "The gradient at Nb didn't settle, since its Vzz of about +0.57 changes by 0.30 on a coarser mesh of k-points.", "Vzz at other sites: Ta1 +1.13, Ta2 +0.84, Mo1 +0.61, Mo2 +0.14, Mo3 +0.42. Vzz at Ta and Mo is unsure, since it changes much with the k-points.", "At another element's site that isn't called unsure, a coarser mesh of k-points may change the gradient by up to a quarter, or by 0.04 × 10²¹ V/m² where it is small."]}, "run_times": {"this_property": ["r²SCAN single point with electric field gradients, 2 runs (12 atoms): 11 s (540 k-points) and 16 s (1,029 k-points) on 16 vCPUs (AMD EPYC)."]}}